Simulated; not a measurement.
{"formula": "Li2TaNbO6", "space_group": "R3", "property": "point defect", "of": {"defect": "W on Ta's site"}, "method": {"name": "DD-RSH-CAM supercell at one k-point, with the atoms relaxed from where r²SCAN left them after a search in PBEsol, and corrected for its size, with r²SCAN's changes of energy in a larger supercell of 190 atoms", "program": "VASP 6.6.1, with our DFT code for the band gap and the permittivities, and pydefect 0.10.1 for the correction", "known_error": "Seventeen donors' levels were 0.19 eV from measured ones on average, but the six deeper than 0.1 eV were 0.4 off and the worst 1.7; those tests had no larger supercell and no relaxation in the hybrid."}, "notes": ["Charges from +1 to −3 were calculated, in a supercell of 80 atoms whose images lie 10.3 Å apart. There, at one mean-value k-point, away from Γ, VASP relaxed 21 defect structures with PBEsol, and then, with r²SCAN, the best at each charge that the defect held. A relaxation stops, often at its first step in the second functional, once it is predicted to gain under 4 meV more in the first or 8 meV in the second, and that gain is counted. One that runs out of steps may have up to 50 meV left. The size correction (after Kumagai and Oba) uses a static permittivity of 29 to 41 by axis.", "VASP then relaxed the perfect cell and four of the defect's structures in DD-RSH-CAM, on the same lattice. The perfect cell's atoms moved by up to 0.04 Å, which gained 0.38 eV, and the defect's structures were given the same moves beforehand. The valence-band top is the perfect cell's highest level, moved by r²SCAN's step from its k-point to the true top. The gap of 6.31 eV is DD-RSH-CAM's by our DFT code on r²SCAN's structure, plus the 0.11 eV by which relaxing widened it at the cell's k-point. These values leave out spin–orbit coupling, which narrows the ground state's gap by 0.07 eV. DD-RSH-CAM's share of exact exchange falls from 100% at short range to 21% at long range, which is the inverse of the crystal's electronic permittivity, and is half way between at 0.3 Å. Where a band edge is made of d levels whose shell isn't full, DD-RSH-CAM's gap can be far too wide: by 1 to 3 eV in the monoxides from MnO to NiO (Liu et al., 2020, J. Phys.: Condens. Matter 32, 015502). In our tests it is 0.7 eV too wide in TiO₂, whose shell is empty, and in LiCoO₂, whose cobalt has no moment, it is 6.5 eV where HSE06 gives 4.2.", "Where W has a partly filled d or f shell, its levels are less sure, since its starting structures and spins are r²SCAN's, and a hybrid too can misplace such a shell.", "Only the nearest neighbours are listed, so longer bonds may be left out.", "The remaining notes are on the crystal's structure and ground state.", "In a wide-gap oxide of Ti, V, Nb, Ta, Mo or W, the gap in r²SCAN is typically 0 to 15% below the measured edge of absorption, by our tests."], "caution": "Some of these results are doubtful; see the notes after them.", "values": {"host_band_gap_eV": 6.31, "stable_charges": null, "transition_levels": [{"charges": "+1/0", "above_valence_band_eV": 4.61, "below_conduction_band_eV": 1.7}, {"charges": "0/-2", "above_valence_band_eV": null, "below_conduction_band_eV": null}], "capture_of_a_carrier": {"charge_before": 0, "captures": "hole", "zero_phonon_line_eV": 4.61, "relaxation_energy_eV": 1.12, "mean_phonon_energy_meV": 90, "huang_rhys_factor": 12.5, "classical_barrier_to_nonradiative_capture_eV": 2.74, "emission_peak_if_radiative_eV": 3.5, "emission_width_at_300_K_eV": 0.77}}, "structure": {"cell": {"a": 5.136, "c": 13.84}, "sites": [["Li", "3a", 0, 0, 0], ["Li", "3a", 0, 0, 0.4965], ["Ta", "3a", 0, 0, 0.7152], ["Nb", "3a", 0, 0, 0.2159], ["O", "9b", 0.0456, 0.3437, 0.7814], ["O", "9b", 0.0466, 0.7029, 0.2817]], "relaxed_in": "r²SCAN", "starting_structure": "an ordered model of a disordered alloy, made by putting other elements into a structure from the Materials Project or the Crystallography Open Database and relaxing it with the learned potential PET-OMat"}, "ground_state": {"method": "r²SCAN", "program": "our DFT code", "energy_above_hull_meV_per_atom": 2, "magnetic_order": "none"}, "notes_on_the_results": {"notes": ["The study in r²SCAN has these doubts. At a charge of −2, but for the move of the conduction-band bottom to HSE06's, electrons are bound hardly more deeply than in the perfect crystal, if at all, and may lie on the host. So that charge isn't counted. Whether a charge more negative than 0 is stable isn't known, since that turns on an energy that this method can't give. The hybrid started only from its structures, so a level beside a charge of −2 isn't settled here either.", "At a charge of −1 it was run only without spin, between two states that have spin. So a lower state there may have been missed, and the level that skips it isn't settled.", "With r²SCAN, VASP also relaxed the states that are stable or nearly so in a larger supercell, of 190 atoms whose images lie 13.7 Å apart, and corrected them likewise. That changed their energies by +0.01 eV at +1, +0.04 eV at 0, +0.16 eV at −1 and +0.04 eV at −2. DD-RSH-CAM wasn't run in that cell, and its energies at those charges are given the same changes.", "As the Fermi level rises through the gap, the defect's charge seems to go from +1 to 0, then −2. (+1/0) lies 4.61 eV above the valence-band top and 1.70 eV below the conduction-band bottom. (0/−2) isn't settled, and came out 5.08 eV above the valence-band top and 1.23 eV below the conduction-band bottom. It takes more than one electron at once (negative U), and there the charge −1 lies 0.39 eV higher.", "Counting from the valence-band top, the study from r²SCAN's energies, in HSE06's gap of 5.1 eV, has (+1/0) at 4.17 eV; (0/−2) at 4.44 eV. That puts (+1/0) 0.93 eV and (0/−2) 0.66 eV below HSE06's conduction-band bottom. Not all of that study's levels are settled.", "At a charge of +1, it has 6 O at 1.80 to 2.04 Å, where Ta had 6 O at 1.88 to 2.09 Å. At a charge of 0, with one unpaired electron and 77% of the atoms' spin on one W, it has 6 O at 1.80 to 2.04 Å, where Ta had 6 O at 1.88 to 2.09 Å. At a charge of −2, with one unpaired electron and 85% of the atoms' spin on one W and one Nb, it has 6 O at 1.94 to 2.06 Å, where Ta had 6 O at 1.88 to 2.09 Å.", "The defect's own relaxation in DD-RSH-CAM gained 0.01 eV at +1, 0.13 eV at 0, 0.12 eV at −1 and 0.46 eV at −2.", "At a charge of 0 the defect can capture a hole from the valence-band top, which frees 4.61 eV. The atoms then move, by 2.1 amu^½ Å in mass-weighted distance, and give 1.12 eV to phonons, so the emission peaks at 3.50 eV. Of that relaxation, 0.40 eV is the correction for the cell's size, mostly for the ions' polarisation beyond it. The motion and its forces are only those within the cell. By the forces that set off that motion, the phonons' mean energy is 90 meV, and so the Huang–Rhys factor is 12. That makes the band 0.75 eV wide at half its height in the cold, and 0.77 eV at 300 K. The two states' parabolas cross 2.7 eV up, which is the classical barrier to capture without light. Any error in DD-RSH-CAM's gap passes into these energies. Stiff modes rule the phonons' mean energy, so the Huang–Rhys factor is a lower bound. This hybrid's light wasn't checked against measurement."]}, "run_times": {"this_property": ["Our DFT code, r²SCAN DFPT permittivity and Born charges with their ground state (10 atoms, 98 k-points, further k-points of its own for the field's response): 8 s on 16 vCPUs (AMD EPYC).", "Our DFT code, RPA@r²SCAN dielectric matrix at one q-point with its ground state (10 atoms, 4 k-points, 946 empty bands, 150 eV screening cutoff): 7 s on 16 vCPUs (AMD EPYC).", "Our DFT code, DD-RSH-CAM single point (10 atoms, 4×4×4 k-mesh): 23 s on 16 vCPUs (AMD EPYC).", "Our DFT code, DD-RSH-CAM's screened stand-in single point with band energies (10 atoms, 4×4×4 k-mesh, bands at 6 k-points): 65 s on 16 vCPUs (AMD EPYC).", "Our DFT code, r²SCAN single point (10 atoms, 98 k-points): 5 s on 4 vCPUs (AMD EPYC).", "Our DFT code, HSE06 single point with band energies (10 atoms, 4×4×4 k-mesh, bands at 6 k-points): 18 s on 16 vCPUs (AMD EPYC).", "Our DFT code, r²SCAN single point with band energies (10 atoms, 6×6×6 k-mesh, bands at 4 k-points): 12 s on 4 vCPUs (Intel Xeon Platinum 8488C).", "Our DFT code, r²SCAN DFPT Γ-point phonons, permittivity and Born charges with their ground state (10 atoms, 98 k-points, further k-points of its own for the field's response): 14 s on 16 vCPUs (AMD EPYC).", "pydefect, finite-size charge corrections, 30 runs: 2 to 3 s each on 4 vCPUs (AMD EPYC), summing to 67 s.", "Its runs, timed or not, include those on the perfect crystal, and the semilocal search for the defect's structures."]}}